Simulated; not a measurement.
{"formula": "KIr4O8", "space_group": "I4/m", "property": "Mössbauer parameters", "of": {"nucleus": "193Ir"}, "method": {"name": "r²SCAN", "program": "dft", "known_error": "These runs use the DFT code's usual PAW data, as the ground state did."}, "notes": ["The hyperfine field rests on the calculated magnetic order, leaves out its orbital and dipolar parts, which can be as large, and isn't given as a value. It has hardly been tested at this nucleus, and may be several times off.", "Spin–orbit coupling is left out, which can move the gradients at and beside Ir. In our tests it moved some heavy elements' by next to nothing, and Bi's in Bi₂Se₃ by over half.", "The gradients are those of the magnetic state, whose order, uneven filling of the orbitals or slight distortion can give a site a gradient or an asymmetry that the structure's symmetry forbids.", "The gradient at Ir depends on how its open d shell is filled, which spin–orbit coupling, left out here, can change. In our tests on four salts of Fe with nearly degenerate d orbitals, the splittings were mostly 1.6 to 3 times too large.", "Where the asymmetry is near 1, the signs and Vzz's axis say little.", "The remaining notes are on the crystal's structure and ground state.", "Without a U, r²SCAN can turn an insulating oxide or halide with moments into a metal.", "The magnetic orders were compared without spin–orbit coupling, which is strong on Ir, and can change which is lowest.", "r²SCAN can give a metal moments that are too large, or that the real one lacks, and can choose the wrong order."], "caution": "The crystal's structure or ground state is in some doubt; see the notes after the results.", "values": {"sites": {"Ir": {"isomer_shift_mm_per_s": -1.17, "quadrupole_splitting_mm_per_s": 1.95, "Vzz_1e21_V_per_m2": 11.1, "asymmetry": 0.92, "Vzz_axis": "at right angles to c", "contact_hyperfine_field_T": null}}}, "structure": {"cell": {"a": 9.981, "c": 3.183}, "sites": [["K", "2a", 0, 0, 0], ["Ir", "8h", 0.1473, 0.3321, 0], ["O", "8h", 0.0481, 0.657, 0], ["O", "8h", 0.299, 0.6508, 0]], "relaxed_in": "r²SCAN", "starting_structure": "a measured one from the Crystallography Open Database"}, "ground_state": {"method": "r²SCAN", "program": "dft", "energy_above_hull_meV_per_atom": 15, "magnetic_order": "ferromagnetic", "kind_of_order_is_decided_in_this_method": false}, "notes_on_the_results": {"notes": ["The parameters are for atoms at rest. Velocities are for the γ ray of 73 keV. The splitting has the sign of eQVzz, for the ground level's tabulated quadrupole moment Q of +751 mb (Stone, IAEA, INDC(NDS)-0833, 2021).", "At Ir the calculation gives a contact hyperfine field of −11.9 T, counted as positive along the crystal's net spin moment.", "By Löwdin's projections in the DFT code, Ir's d orbitals hold 7.12 electrons, and dxy + dx²−y² − (dxz + dyz)/2 − dz² is −0.16, with z along the axis of Vzz. These counts move charge from anions to cations, so they compare only between sites with like neighbours, and to about 0.03 electron. A positive imbalance makes Vzz more positive, but uneven p orbitals, which aren't counted, often outweigh it.", "The isomer shift is against Ir metal, from the density at the nucleus by a straight line that is fitted to the measured shifts of 7 sites. So few sites make the known error itself unsure, and five of them are complex ions, which we calculated in salts of our own choice.", "The remaining notes are on the crystal's structure and ground state.", "The magnetic order is undecided, since the lowest states are too close to rank with confidence."]}, "run_times": {"this_property": ["r²SCAN single point with electric field gradients (13 atoms, 1,280 k-points, spin-polarised): 32 s on 16 vCPUs (Intel Xeon).", "r²SCAN single point with electric field gradients on a coarser k-mesh as a check (13 atoms, 625 k-points, spin-polarised): 2.3 min on 4 vCPUs (Intel Xeon).", "r²SCAN single point (13 atoms, 648 k-points, spin-polarised): 27 s on 16 vCPUs (AMD EPYC).", "Together these used 25 vCPU-minutes."]}}